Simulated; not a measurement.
{"series": "Core levels after adsorption of the hydrides of group 16 on bare Ge(100), with buckled dimers (p(2×2))", "what_changes": "the element", "about": "These values are gathered from the members' own records, and the series may have further members that aren't given here. A pair of members is compared in the methods that have both. The methods disagree on it if two put it in opposite orders, each by more than any stated margin, and it's otherwise too close to tell if one is within that margin. Signs are counted likewise. A percentage is null where the mean size is within the margin. Agreement between methods doesn't show that they're right.", "quantities": [{"quantity": "shift of the named atom's line from the free molecule's, in eV", "methods_and_checks": ["Plane-wave PAW DFT in VASP 6.6.1, as the difference of total energies with and without a core hole, corrected on a surface for the hole's periodic images. Each functional takes the same structure, which r²SCAN+rVV10 in our DFT code relaxed, mostly from a learned potential's proposal. Each element's binding energies are tied to one measured line, so the functionals' agreement on their size shows little, and it's their changes between members that test them. The runs have a frozen core, and on our test molecules r²SCAN's 2p shifts of Al, Si, P and S were on average 6 to 7% larger than all-electron PySCF's, by up to 0.6 eV, and some metals' were off by as large a share or more. A small shift whose initial- and final-state parts nearly cancel can be off by a larger one. A member with unlike atoms of an element gives the sort that its note names. Unless the quantity names an element, that atom can be of another element from one member to the next, as the one that binds comes first. Outside metals each face has its own zero, its vacuum level, so a change of binding energy between faces includes that of their potentials, and spectra wouldn't show it as it stands. Members can differ in their site and coverage, and their own records have the known errors."], "members": [{"member": "H2O", "note": "1s of O in H2O, bonded to 2 H, and to Ge of the surface; counted from free H2O's O bonded to 2 H", "r²SCAN": -0.8, "HSE06": -0.84, "PBEsol": -0.99}, {"member": "H2S", "note": "2p3/2 of S in H2S, bonded to 2 H, and to Ge of the surface; counted from free H2S's S bonded to 2 H; its own record has a doubt; its sort is unchecked against measurements. Its energy was slow to settle, probably as electrons drifted into a level that the hole pulls down, so every functional's value may include some or all of that transfer.", "HSE06": -0.92, "PBEsol": -1.15}]}, {"quantity": "shift from the substrate's own line, of a surface atom that the species has changed, in eV", "methods_and_checks": ["Plane-wave PAW DFT in VASP 6.6.1, as the difference of total energies with and without a core hole, corrected on a surface for the hole's periodic images. Each functional takes the same structure, which r²SCAN+rVV10 in our DFT code relaxed, mostly from a learned potential's proposal. Each element's binding energies are tied to one measured line, so the functionals' agreement on their size shows little, and it's their changes between members that test them. The runs have a frozen core, and on our test molecules r²SCAN's 2p shifts of Al, Si, P and S were on average 6 to 7% larger than all-electron PySCF's, by up to 0.6 eV, and some metals' were off by as large a share or more. A small shift whose initial- and final-state parts nearly cancel can be off by a larger one. A member with unlike atoms of an element gives the sort that its note names. Unless the quantity names an element, that atom can be of another element from one member to the next, as the one that binds comes first. Outside metals each face has its own zero, its vacuum level, so a change of binding energy between faces includes that of their potentials, and spectra wouldn't show it as it stands. Members can differ in their site and coverage, and their own records have the known errors."], "members": [{"member": "H2O", "note": "3d5/2 of surface Ge bonded to 3 Ge, and to O of the species", "r²SCAN": 0.49, "HSE06": 0.56, "PBEsol": 0.43}, {"member": "H2S", "note": "3d5/2 of surface Ge bonded to 3 Ge, and to S of the species; its sort is unchecked against measurements", "r²SCAN": 0.36, "HSE06": 0.42, "PBEsol": 0.32}], "agreement": {"margin": 0.1, "all methods": {"on_each_member's_sign": {"agree": 2, "disagree": 0}, "on_each_pair's_order": {"agree": 1, "disagree": 0}}, "HSE06 against r²SCAN": {"on_each_member's_sign": {"agree": 2, "disagree": 0}, "on_each_pair's_order": {"agree": 1, "disagree": 0}, "mean_difference": 0.065, "mean_absolute_difference_as_percent_of_the_mean_size": 15.3, "mean_absolute_difference_in_changes_between_members_as_percent_of_their_mean_size": 7.7}, "PBEsol against r²SCAN": {"on_each_member's_sign": {"agree": 2, "disagree": 0}, "on_each_pair's_order": {"agree": 1, "disagree": 0}, "mean_difference": -0.05, "mean_absolute_difference_as_percent_of_the_mean_size": 11.8, "mean_absolute_difference_in_changes_between_members_as_percent_of_their_mean_size": 15.4}}}]}